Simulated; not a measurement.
{"formula": "Fe3B7O13I", "space_group": "F-43c", "property": "band gap", "method": {"name": "HSE06, without phonons or spin–orbit coupling, but for the values that name the coupling", "program": "dft", "known_error": "In our tests on 44 magnetic insulators of 3d metals, HSE06 missed the measured gap, mostly an edge of absorption, by 0.7 eV on average, and was usually too wide."}, "notes": ["HSE06's band edges were sought on its k-mesh, at points where the ground state's bands lie at or near their edges, and where its own levels pointed to a narrower gap. So a place that symmetry doesn't fix is usually taken from those bands, and is only rough.", "Excitations within a partly filled d shell can absorb light far below this gap.", "That is with the moments along c, and is only an estimate, since a magnet's band edges may be other states in the two methods.", "Coordinates of k are in the reciprocal axes of the conventional cell.", "The remaining notes are on the crystal's structure and ground state.", "A real form can lie above another if it is made at high pressure or temperature. DFT can also misrank two forms, as r²SCAN puts rutile above anatase, and hcp Co above bcc.", "r²SCAN+U can choose the wrong magnetic order, or give one to a crystal that really has none."], "caution": "The crystal's structure or ground state is in some doubt; see the notes after the results.", "values": {"band_gap_eV": 3.93, "gap_type": "direct", "valence_top_at": "near k = (0.43, 0.43, 0.43)", "conduction_bottom_at": "near k = (0.43, 0.43, 0.43)", "least_direct_gap_eV": 3.93, "band_gap_with_spin_orbit_eV": 3.91, "sizes_of_the_largest_moments_within_atomic_spheres_μB": {"Fe": 3.45}}, "structure": {"cell": {"a": 12.215}, "sites": [["Fe", "24c", 0, 0.25, 0.25], ["B", "24d", 0.25, 0, 0], ["B", "32e", 0.0797, 0.0797, 0.0797], ["O", "8a", 0, 0, 0], ["O", "96h", 0.0202, 0.0953, 0.1796], ["I", "8b", 0.25, 0.25, 0.25]], "relaxed_in": "r²SCAN+U (U = 2.5 eV on Fe)", "starting_structure": "a calculated one from the Materials Project"}, "ground_state": {"method": "r²SCAN+U", "program": "dft", "energy_above_hull_meV_per_atom": 6, "band_gap_eV": 3.22, "band_gap_with_spin_orbit_eV": 3.2, "magnetic_order": "antiferromagnetic"}, "notes_on_the_results": {"notes": ["The gap with spin–orbit coupling is HSE06's, less the 0.02 eV that the coupling takes from the gap in r²SCAN+U on this structure.", "The remaining notes are on the crystal's structure and ground state.", "The crystal lies 6 meV per atom above another structure of this formula, one from the Materials Project in space group R3c."]}, "run_times": {"this_property": ["HSE06 single point with band energies (48 atoms, 16 k-points, bands at 5 k-points, spin-polarised): 4.8 min on 16 vCPUs (AMD EPYC)."]}}